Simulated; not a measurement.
{"formula": "Li7CuSi2", "space_group": "Pnma", "property": "band gap", "method": {"name": "HSE06, without phonons or spin–orbit coupling", "program": "dft", "known_error": "In our tests HSE06 closed several narrow gaps, of up to 0.3 eV, and an optical one of 0.75 eV. A zero can also be false where the real crystal has a lower symmetry."}, "values": {"band_gap_eV": 0.0}, "structure": {"cell": {"a": 7.936, "b": 4.43, "c": 17.042}, "sites": [["Li", "4c", 0.0196, 0.25, 0.122], ["Li", "4c", 0.1111, 0.25, 0.9598], ["Li", "4c", 0.1522, 0.25, 0.8131], ["Li", "4c", 0.1898, 0.25, 0.2574], ["Li", "4c", 0.3577, 0.25, 0.1206], ["Li", "4c", 0.4464, 0.25, 0.9681], ["Li", "4c", 0.4769, 0.25, 0.8183], ["Cu", "4c", 0.2747, 0.25, 0.5384], ["Si", "4c", 0.1951, 0.25, 0.4088], ["Si", "4c", 0.3164, 0.25, 0.6711]], "relaxed_in": "r²SCAN", "starting_structure": "a calculated one from the Materials Project"}, "ground_state": {"method": "r²SCAN", "program": "dft", "energy_above_hull_meV_per_atom": 3, "band_gap_eV": 0.0, "magnetic_order": "none"}, "run_times": {"this_property": ["HSE06 single point with band energies (40 atoms, 24 k-points, bands at 10 k-points): 7.8 min on 32 vCPUs (AMD EPYC)."]}}